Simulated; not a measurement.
{"formula": "K4V2O7", "space_group": "C2/m", "property": "band gap under pressure", "method": {"name": "r²SCAN, from cells of slightly less and more volume with the shape and atoms relaxed, at 0 K", "program": "dft", "known_error": "In our tests of r²SCAN on nine mostly stiff crystals without moments, the gap's dE/d ln V was on average 1.0 eV from the measured one and its dE/dP 7 meV per GPa, though a soft crystal's error per GPa can be many times that."}, "notes": ["The remaining notes are on the crystal's structure and ground state.", "In a chromate or an alkali metal's vanadate, the gap in r²SCAN can be too wide, as four were by 15 to 23% in our tests."], "caution": "Some of these results are doubtful; see the notes after them.", "structure": {"cell": {"a": 10.324, "b": 6.2, "c": 7.211, "beta": 102.11}, "sites": [["K", "2a", 0, 0, 0], ["K", "2c", 0, 0, 0.5], ["K", "4i", 0.3236, 0, 0.3011], ["V", "4i", 0.3624, 0, 0.7975], ["O", "2b", 0, 0.5, 0], ["O", "4i", 0.2139, 0, 0.8587], ["O", "8j", 0.1198, 0.2781, 0.3289]], "relaxed_in": "r²SCAN", "starting_structure": "a calculated one from the Materials Project"}, "values": {"gap_slope_with_pressure_meV_per_GPa": 4.8, "gap_slope_with_log_volume_eV": -0.17, "least_direct_gap_slope_with_log_volume_eV": -0.26, "hydrostatic_bulk_modulus_GPa": 36.0}, "ground_state": {"method": "r²SCAN", "program": "dft", "energy_above_hull_meV_per_atom": 0, "band_gap_eV": 3.87, "magnetic_order": "none"}, "notes_on_the_results": {"notes": ["With 2% less and more volume (steps of 0.02 in ln V), and the shape and atoms relaxed, the pressure changes by +0.76 and −0.68 GPa, which is a bulk modulus of 36.0 GPa. Each 1% of volume changes a by 0.19%, b by 0.39% and c by 0.38%, and the angles too.", "The r²SCAN gap changes by +3 meV when squeezed and by −4 meV when stretched, so dE/d ln V is −0.17 eV and dE/dP is 4.8 meV per GPa.", "The least direct gap changes by +5 meV when squeezed and by −5 meV when stretched, so its dE/d ln V is −0.26 eV and its dE/dP is 7.3 meV per GPa.", "Its elastic constants didn't settle whether the structure is mechanically stable, and these results are for it with its symmetry kept.", "A slope of under 1 eV in the volume is within the method's error, so even its sign is unsure."]}, "run_times": {"this_property": ["r²SCAN relaxation in a fixed cell, 9 runs (13 atoms, 180 k-points): from 10 s (2 steps) to 19 s (4 steps) on 16 vCPUs (AMD EPYC), summing to 2.3 min.", "r²SCAN single point with band energies, 3 runs (13 atoms, 48 k-points, bands at 49 k-points): 13 to 14 s each on 4 vCPUs (AMD EPYC), summing to 40 s.", "Together these used 39 vCPU-minutes."]}}